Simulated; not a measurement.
{"formula": "CsCdAuSe2", "space_group": "Cmme", "property": "electric field gradients and quadrupole couplings", "method": {"name": "r²SCAN+rVV10", "program": "dft", "known_error": "These runs use's own PAW data, which differ from the ground state's."}, "notes": ["The gradients are for atoms at rest. Vzz is the tensor's principal value of largest size. A coupling is the size of eQVzz/h, for the isotope's tabulated quadrupole moment Q (Stone, IAEA, INDC(NDS)-0833, 2021).", "Spin–orbit coupling is left out, which can move the gradients at and beside Au. In our tests it moved some heavy elements' by next to nothing, and Bi's in Bi₂Se₃ by over half.", "The remaining notes are on the crystal's structure and ground state.", "The gap in r²SCAN+rVV10 is typically 20 to 30% too narrow, by our tests."], "caution": "Some of these results are doubtful; see the notes after them.", "values": {"sites": {"Cs": {"Vzz_1e21_V_per_m2": 1.46, "asymmetry": 0.9, "isotope": "133Cs", "quadrupole_coupling_size_MHz": 0.121, "highest_NQR_line_MHz": 0.024}, "Cd": {"Vzz_1e21_V_per_m2": 4.8, "asymmetry": 0.29}, "Au": {"Vzz_1e21_V_per_m2": -47.7, "asymmetry": 0.43, "Vzz_axis": "towards a neighbouring Se", "isotope": "197Au", "quadrupole_coupling_size_MHz": 631, "highest_NQR_line_MHz": 325}, "Se": {"Vzz_1e21_V_per_m2": 8.76, "asymmetry": 0.89}}}, "structure": {"cell": {"a": 6.638, "b": 14.254, "c": 6.362}, "sites": [["Cs", "4g", 0, 0.25, 0.2735], ["Cd", "4a", 0.25, 0, 0], ["Au", "4d", 0, 0, 0.5], ["Se", "8m", 0, 0.114, 0.7846]], "relaxed_in": "r²SCAN+rVV10", "starting_structure": "a calculated one, made by putting other elements into a structure from the Materials Project or the Crystallography Open Database and relaxing it with the learned potential PET-OMat"}, "ground_state": {"method": "r²SCAN+rVV10", "program": "dft", "energy_above_hull_meV_per_atom": 0, "magnetic_order": "none"}, "notes_on_the_results": {"notes": ["By Löwdin's projections in the DFT code, Au's d orbitals hold 9.72 electrons, and dxy + dx²−y² − (dxz + dyz)/2 − dz² is +0.20, with z along the axis of Vzz. These counts move charge from anions to cations, so they compare only between sites with like neighbours, and to about 0.03 electron. A positive imbalance makes Vzz more positive, but uneven p orbitals, which aren't counted, often outweigh it.", "The gradient at Au is less sure than the known error says. Those of linear gold(I) were 11 to 38% too small, and those of square-planar gold(III) up to 1.9 mm/s off, most of all where the measured one is near zero.", "Where the asymmetry is near 1, Vzz's sign and axis say little."]}, "run_times": {"this_property": ["r²SCAN+rVV10 single point with electric field gradients (10 atoms, 128 k-points): 22 s on 4 vCPUs (Intel Xeon).", "r²SCAN+rVV10 single point (10 atoms, 128 k-points): 56 s on 4 vCPUs (Intel Xeon).", "Together these used 5.2 vCPU-minutes."]}}